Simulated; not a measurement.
{"formula": "Ce3Tl", "space_group": "Pm-3m", "property": "Raman spectrum", "method": {"name": "harmonic modes at Γ, from force constants by displacements in r²SCAN", "program": "The DFT code, with our own scripts for the modes and their symmetries", "known_error": "In our tests on 8 metals, half of 23 measured Raman lines were met within 2.1%, but three were 13 to 15% off."}, "notes": ["Scattering by magnons is left out.", "The k-points can move a metal's low modes far: in our tests a denser mesh raised one by half in one metal, and made a large imaginary one real in another.", "The vibrations are calculated without spin–orbit coupling, which can shift them with such heavy atoms.", "The remaining notes are on the crystal's structure and ground state.", "r²SCAN leaves the 4f electron of trivalent Ce at the Fermi level, which can make an insulator a metal. A partly filled 4f shell has several states in r²SCAN, and a calculation can end in one that is up to 0.1 eV per atom above the lowest.", "r²SCAN can give a metal moments that are too large, or that the real one lacks, and can choose the wrong order."], "caution": "Some of these results are doubtful; see the notes after them.", "structure": {"cell": {"a": 4.906}, "sites": [["Ce", "3c", 0, 0.5, 0.5], ["Tl", "1a", 0, 0, 0]], "relaxed_in": "r²SCAN", "starting_structure": "a measured one from the Crystallography Open Database"}, "values": {"lines_allowed_by_symmetry": 0, "strongest_line_cm-1": null, "strongest_line_percent_of_area": null, "strongest_line_efficiency_1e-9_per_cm_per_sr": 0, "total_efficiency_1e-9_per_cm_per_sr": 0, "lines": [], "optical_modes_by_where_symmetry_allows_them": {"infrared": "2T1u", "neither Raman nor infrared": "T2u"}}, "ground_state": {"method": "r²SCAN", "program": "dft", "energy_above_hull_meV_per_atom": 0, "magnetic_order": "ferromagnetic", "kind_of_order_is_decided_in_this_method": false}, "notes_on_the_results": {"notes": ["There is no first-order Raman line. Weaker scattering by pairs of phonons isn't calculated.", "The forces are far from proportional to the displacements, so these frequencies are rough.", "Its harmonic spectrum, by frozen waves, isn't settled, since shifts of the atoms by about 0.003 Å changed the energy or the moments by more than harmonic forces allow. So its stability isn't known, and the same may have spoilt the numbers here.", "The remaining notes are on the crystal's structure and ground state.", "Its volume ends 6% smaller than in the measured structure from which it began, which is beyond the usual error.", "The magnetic order is undecided, since the states that were compared may fill their orbitals differently."]}, "run_times": {"this_property": ["r²SCAN finite-difference Γ-point phonons with their ground state (4 atoms, 2,048 k-points, spin-polarised): 11 min on 16 vCPUs (Intel Xeon)."]}}